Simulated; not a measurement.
{"molecule": "SiF2Br", "what": "The cross section and rate for the ionisation of bromodifluorosilyl radical by electrons, with its polarisability, in the gas", "formula": "BrF2Si", "about": "Each species is calculated as one molecule in vacuum, in its lowest form found. Molecules are chosen to fill series, and some have never been made.", "series": ["The ions of MF2Br, in the gas", "The ions of SiBrX2, in the gas", "The ions of SiF2X, in the gas", "The ions of SiFₙBr, in the gas", "The ions of SiF₃₋ₙBrₙ, in the gas", "The ions of SiF2Brₙ, in the gas"], "method": {"structure": "The lowest form found of the neutral, a doublet, from starts that the learned potential OrbMol-v2 proposed. It was relaxed in ωB97X-D3(BJ), in PySCF.", "cross_section": "The binary-encounter-Bethe (BEB) model of Kim and Rudd (Phys. Rev. A 50, 3954), a formula with no fitted constant, on the binding and kinetic energies of Hartree–Fock orbitals from PySCF 2.15.1. Those are in def2-TZVP. The level with the largest share (92%) of the orbital that ωB97X-D3(BJ)'s ion lacks is moved to ωB97M-V's vertical ionisation energy, as is any that lies above that, and the others keep Hartree–Fock's energies, which are often too deep. The rates depend strongly on those levels, so they're rougher than the peak. It's the total over all the ions that a collision gives, but leaves out excitation followed by autoionisation. Orbitals of like energies are listed together. Atoms beyond Ne have that basis uncontracted, and SBKJC core potentials, after Huo and Kim (Chem. Phys. Lett. 319, 576). Ionisation from those cores is left out.", "on_G₀W₀'s_levels": "The same sum, on ωB97X-D3(BJ)'s orbitals in that basis, with their binding energies from PySCF's G₀W₀ (density-fitted, by analytic continuation), and with no level moved. Each estimates a band of the photoelectron spectrum, without spin–orbit coupling, though beyond about 20 eV a real band often breaks up into satellites. Levels that DFT puts deeper than 40 eV only keep DFT's energies, and are marked so. A level's make-up is Löwdin's, in the free atoms' orbitals. Each spin has levels of its own, which only roughly stand for the ion's multiplets.", "dipole_and_polarisability": "ωB97M-V without its VV10 term, in PySCF, with all electrons in x2c-TZVPPall and diffuse functions. The polarisability is the electronic part alone, from the dipole in small static fields."}, "checks_against_measurements": ["On 13 measured peak cross sections of main-group molecules (etchants, CO2 and halides of Si, Ga, Ge and Sn), BEB on Hartree–Fock's levels is off by a mean of 1.54 Å² (20.6%), and it misses the limits that were set beforehand (20% in values, 50% in their differences, and 85% of those with the right sign). Its mean signed error is -9.8%, and its largest is 3.71 Å². Its differences between related molecules are 38% off, and 10 of the 11 that are clearly not zero have the right sign. On those 13, BEB on G₀W₀'s levels is off by 22.7%, and misses the limits too. On 7 more (alcohols, oxides of nitrogen and C2H2), which are too few to judge, the two are off by 12.5% and 20.6%, or 16.1% and 19.5% with a rough value for SiMe4.", "The rates, and the cross sections away from the peak, aren't checked.", "On 240 measured photoelectron bands up to 20 eV, of 50 small closed-shell molecules with no metal (matched in order), G₀W₀ is off by a mean of 0.24 eV (1.6%) and at most 1.0 eV, which passes the limit of 3% that was set beforehand. On 58 measured first bands of closed shells, many with heavy atoms, G₀W₀ is off by a mean of 0.15 eV (1.3%) and at most 0.5 eV, which passes the limit of 3% that was set beforehand. Radicals' aren't checked.", "On 16 measured polarisabilities (of hydrides, halides, three metallocenes and OsO4), ωB97M-V is off by a mean of 0.31 Å³ (3.6%), which passes the limit of 6% that was set beforehand, as do its trends. It had no case like this one, so this counts as unchecked."], "vertical_ionisation_energy_eV": {"ωB97M-V": 9.63, "PBE0-D3(BJ)": 9.83, "r²SCAN-D4": 9.81, "B2GP-PLYP-D3(BJ)": 9.74, "CCSD(T)": 9.71}, "Hartree–Fock_orbitals_[binding_eV,kinetic_eV,electrons]": [[10.7, 24.4, 1, "moved to the ionisation energy"], [12.3, 18.9, 3], [12.6, 19.8, 1], [14.7, 26.5, 1], [15.7, 29.7, 1], [18.2, 85.1, 3], [18.9, 80.0, 2], [19.4, 74.8, 3], [20.0, 79.1, 1], [20.4, 80.2, 1], [21.7, 68.8, 1], [22.3, 65.6, 1], [29.0, 13.3, 2], [44.1, 102.5, 4], [716.2, 1013.4, 4]], "BEB_cross_section_Å²": {"10 eV": 0.0307, "12 eV": 0.204, "15 eV": 0.99, "20 eV": 2.45, "30 eV": 4.94, "50 eV": 7.13, "70 eV": 7.73, "100 eV": 7.7, "200 eV": 6.35, "500 eV": 3.87, "1000 eV": 2.39}, "its_peak": {"eV": 82, "Å²": 7.79}, "BEB_rate_coefficient_for_Maxwellian_electrons_m³_per_s": {"kT = 2 eV": {"value": 1.5e-16, "with_the_methods'_highest_and_lowest_ionisation_energies": [1.4e-16, 1.5e-16]}, "kT = 3 eV": {"value": 1.3e-15, "with_the_methods'_highest_and_lowest_ionisation_energies": [1.3e-15, 1.3e-15]}, "kT = 5 eV": {"value": 9.1e-15, "with_the_methods'_highest_and_lowest_ionisation_energies": [8.9e-15, 9.1e-15]}, "kT = 10 eV": {"value": 5e-14, "with_the_methods'_highest_and_lowest_ionisation_energies": [4.9e-14, 5e-14]}}, "on_G₀W₀'s_levels": {"G₀W₀_levels_[binding_eV,kinetic_eV,electrons,make-up]": [[10.0, 28.3, 1, "29% Si 3s, 29% Si 3p"], [11.8, 20.5, 3, "93% Br 4p"], [12.1, 21.1, 1, "88% Br 4p"], [14.1, 35.7, 1, "59% Br 4p, 24% F 2p"], [14.7, 40.0, 1, "51% Br 4p, 30% F 2p"], [16.1, 85.9, 3, "97% F 2p"], [16.5, 83.7, 1, "98% F 2p"], [17.1, 71.5, 3, "84% F 2p"], [17.3, 68.8, 1, "82% F 2p"], [18.1, 80.8, 2, "91% F 2p"], [19.8, 64.1, 2, "70% F 2p"], [25.1, 13.6, 2, "84% Br 4s"], [37.8, 103.8, 3, "87% F 2s"], [38.3, 99.9, 1, "84% F 2s"], [674.4, 1012.9, 4, "100% F 1s", "DFT's"]], "BEB_cross_section_Å²": {"10 eV": 0.0017, "12 eV": 0.171, "15 eV": 1.06, "20 eV": 2.79, "30 eV": 5.57, "50 eV": 7.97, "70 eV": 8.6, "100 eV": 8.54, "200 eV": 7.03, "500 eV": 4.27, "1000 eV": 2.63}, "its_peak": {"eV": 80, "Å²": 8.66}, "BEB_rate_coefficient_for_Maxwellian_electrons_m³_per_s": {"kT = 2 eV": 1.6e-16, "kT = 3 eV": 1.4e-15, "kT = 5 eV": 1e-14, "kT = 10 eV": 5.5e-14}, "agreement": "Its first level, at 9.97 eV, is 3% above ωB97M-V's vertical ionisation energy without its spin–orbit shift. Its peak is 11% above that on Hartree–Fock's levels, and its rate at kT = 3 eV is 7% above theirs."}, "in_ωB97M-V": {"dipole_moment_D": 1.07, "mean_polarisability_Å³": 7.24}, "atoms_in_ωB97X-D3(BJ)_Å": "Si 0.000 0.000 0.000; F 1.303 0.808 0.425; F -0.746 0.876 -1.099; Br 0.607 -1.913 -0.903", "run_times": ["ωB97X-D3(BJ) relaxations of a neutral species, with its vibrations, and its single points in four functionals and with spin–orbit coupling, and its ions at that structure, its Hartree–Fock orbitals and its dipole in small fields, in PySCF (4 atoms): 274 s on 4 vCPUs (AMD EPYC).", "ωB97X-D3(BJ) single points of a neutral and its cation, with the neutral's Hartree–Fock orbitals and G0W0 levels, in PySCF (4 atoms): 60 s on 4 vCPUs (AMD EPYC)."]}